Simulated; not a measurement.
{"formula": "Ni2PdSe4", "space_group": "Fd-3m", "property": "optical response and colour of a metal", "method": {"name": "r²SCAN", "program": "dft", "known_error": "In our tests on 21 metals, its reflectance near 633 nm missed the measured one by 4 percentage points in the median, but by 19 to 28 in copper, TiN and AuAl₂, and in an earlier test by 38 in VN."}, "notes": ["The spectrum is that of independent particles, without local fields or spin–orbit coupling. The free electrons' damping isn't calculated, but taken as 0.1 eV. The transitions between bands are smeared by 0.1 eV, and their lifetimes, which would smooth peaks and dips, are left out.", "A reflectance is a flat surface's at normal incidence, and the colour is that of its mirror reflection in daylight. They and ε are means over polarisations. The film is free-standing and has that mean ε, and the sunlight is AM1.5G. The sphere is far smaller than the wavelength, and a value for a range is a mean over photon energy. The dip is the lowest clear local minimum from 390 to 750 nm, and its place is only rough.", "These are the figures of the magnetic order that is given, and can change much with that order. The plasma energy and colour can be far off if the moments are false.", "The lowest plasmon is taken as the first energy at which ε₁ rises through zero with an ε₂ under 2, or under 5 if that zero is sharp. The strongest peak of energy loss can lie far higher."], "caution": "The crystal's structure or ground state is in some doubt; see the notes after the results.", "values": {"unscreened_plasma_energy_of_free_electrons_eV": 3.36, "lowest_plasmon_eV": 4.49, "interband_onset_eV": null, "width_of_clear_window_above_plasmon_eV": 0.0, "reflectance_percent": {"450 nm": 49, "550 nm": 55, "633 nm": 59, "650 nm": 60}, "permittivity_at_633_nm": {"ε1": -5.7, "ε2": 18}, "dip_in_reflectance": {"wavelength_nm": 480, "reflectance_percent": 48}, "interband_ε2": {"0.5 eV": 68, "0.75 eV": 54, "1 eV": 33, "1.25 eV": 24, "1.5 eV": 22, "2 eV": 17, "3 eV": 11, "5 eV": 3.9}, "plasmonic_quality_−ε1/ε2_at_633_nm": 0.32, "colour_CIELAB": {"L*": 79, "a*": 3, "b*": 6, "C*": 7}, "sunlight_absorbed_by_an_opaque_piece_percent": 41, "daylight_through_a_10_nm_film_percent": 31, "absorption_of_a_small_sphere_in_water_um2_per_um3": {"400 to 700 nm": 20, "700 to 1350 nm": 5.8}, "mean_interband_ε2_from_800_to_2500_nm": 38}, "structure": {"origin_choice": 2, "cell": {"a": 10.153}, "sites": [["Ni", "16c", 0, 0, 0], ["Pd", "8b", 0.375, 0.375, 0.375], ["Se", "32e", 0.2361, 0.2361, 0.2361]], "relaxed_in": "r²SCAN", "starting_structure": "a calculated one from the Alexandria database"}, "ground_state": {"method": "r²SCAN", "program": "dft", "energy_above_hull_meV_per_atom": 13, "magnetic_order": "ferromagnetic"}, "notes_on_the_results": {"notes": ["With the transitions between bands, the lowest plasmon lies at 4.49 eV, where the mean ε₁ rises through zero and ε₂, with the free electrons' part, is 2.8. With such a loss a zero counts only if its width is under a fifth of its energy, and this one's width is 0.76 eV.", "Up to 8 eV, the mean ε₂ of the transitions between bands has local peaks of 4.2 at 4.9 eV and 5.4 at 6.7 eV. It is already over 1 at 0.3 eV, the lowest energy that is looked at, so no onset is given. It is over 1 at the plasmon, so no clear window, in which it would stay under 1, opens there.", "Between 0.5 and 5 eV, a small sphere of it in water absorbs with its most prominent peak at 4.16 eV, where its cross-section for each volume is 122 μm² per μm³ and ε is −2.5 + 3.3i. The sphere's plasmon needs ε₁ near −3.5 and a small ε₂.", "The remaining notes are on the crystal's structure and ground state.", "DFT often gives a metal weak moments that the real one lacks, so this one's may not be real."]}, "run_times": {"this_property": ["r²SCAN single point with independent-particle optics (14 atoms, 7×7×7 k-mesh, 227 bands, k·p interpolation between the k-points, spin-polarised): 4.2 min on 4 vCPUs (Intel Xeon)."]}}